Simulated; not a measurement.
{"formula": "In3Al", "space_group": "R-3m", "property": "relaxed structure and formation energy", "method": {"name": "r²SCAN", "program": "dft", "known_error": "On alloys and other crystals with few anions or none in our tests, it missed measured formation enthalpies by 0.05 eV per atom and volumes by 1.5% on average. Its competing phases and elements may have used any of our builds. Put on one zero, their energies agreed within 0.13 meV per atom in nine of ten, but about one magnetic run in fifty ended in another state."}, "notes": ["A learned potential took the relaxation's first steps, and DFT finished it. No distortion of lower symmetry was looked for, except any that an order of spins or orbitals brings, so the crystal may be unstable against one.", "The hull is built from a list of measured and predicted phases of these elements, in the same method. Most of those were relaxed by a learned potential and then loosely by DFT, which in a few left the potential's cell as it was.", "The states at the Fermi level are averaged over about 0.1 eV.", "A label such as In1 counts that element's sites, in the structure's order."], "caution": "Some of these results are doubtful; see the notes after them.", "structure": {"cell": {"a": 3.239, "c": 31.652}, "sites": [["In", "3a", 0, 0, 0], ["In", "6c", 0, 0, 0.243], ["Al", "3b", 0, 0, 0.5]], "relaxed_in": "r²SCAN", "before_relaxation": {"source": "a calculated one from the Alexandria database", "space_group": "R-3m", "cell": {"a": 3.252, "c": 32.256}, "sites": [["In", "3a", 0, 0, 0], ["In", "6c", 0, 0, 0.2438], ["Al", "3b", 0, 0, 0.5]]}}, "values": {"formation_energy_eV_per_atom": 0.117, "energy_above_hull_meV_per_atom": 131, "cohesive_energy_eV_per_atom": 2.58, "band_gap_eV": 0.0, "states_at_fermi_level_per_eV_per_atom": 0.45, "unenhanced_sommerfeld_coefficient_mJ_per_K2_per_mol_of_atoms": 1.05, "density_g_per_cm3": 6.44, "volume_Å3_per_atom": 23.96, "magnetic_order": "none", "dimensions_of_bonding": 3, "is_polar": false, "nearest_neighbours_Å": {"In–Al": 3.06, "In–In": 3.24}, "neighbours": {"In1": "12 In (6 at 3.24 and 6 at 3.42 Å) [cuboctahedron]", "In2": "3 Al at 3.06 Å and 9 In (6 at 3.24 and 3 at 3.42 Å) [cuboctahedron]", "Al": "6 In at 3.06 Å and 6 Al at 3.24 Å [cuboctahedron]"}, "lowest_mixture_of_other_formulas": [{"formula": "In", "space_group": "Cmce", "share_of_atoms": 0.75, "formation_energy_eV_per_atom": -0.019, "lies_below_the_elements_reference": true, "structure_is_by_analogy": true}, {"formula": "Al", "share_of_atoms": 0.25}], "energy_above_that_mixture_meV_per_atom": 131}, "notes_on_the_results": {"notes": ["In a separate calculation of its elastic constants at 0 K, a strain lowered the structure's energy, so it came out mechanically unstable. These values are for it undistorted.", "The formation energy is relative to tetragonal In and fcc Al.", "Another structure of this formula, one built by analogy with a form of TlIn₃, in space group P4/mmm, lies 9 meV per atom below the crystal. That structure has a formation energy of 0.108 eV per atom and 23.7 Å³ per atom, and is listed with 4 atoms in its primitive cell. On its own mesh of k-points, that structure's gap is zero in r²SCAN.", "No lower state came from starting with parallel or opposed spins."]}, "run_times": {"relaxation_and_ground_state": ["The learned potential PET-MAD, first guess at the structure, which DFT may not use (4 atoms): 10 s on 4 vCPUs (Intel Xeon).", "r²SCAN single point, 8 runs: from 3 s (4 atoms, 432 k-points, light settings) to 18 s (8 atoms, 256 k-points, spin-polarised, light settings) on 4 vCPUs, summing to 64 s.", "r²SCAN relaxation, 2 runs (4 atoms): 4 s (2,646 k-points, 7 steps) and 4 s (432 k-points, 12 steps) on one H100 GPU.", "r²SCAN single point with band energies (4 atoms, 432 k-points, bands at 208 k-points): 11 s on 4 vCPUs (Intel Xeon 6975P-C).", "Together these used 5.7 vCPU-minutes and 8 s of an H100."]}}